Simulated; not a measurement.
{"formula": "Nb3I7Cl", "space_group": "P3m1", "property": "Bader charges", "method": {"name": "r²SCAN+rVV10, with Bader's analysis of the density", "program": "our DFT code", "known_error": "In our tests on over 100 crystals, our DFT code's and VASP's mean charges of an element differed by 0.01 e in the median, and by about 0.3 e at most, in perchlorates, where our DFT code's match a calculation with all the electrons."}, "notes": ["Sites are numbered by element in the order of the structure's list, and are given only where an element's atoms differ by 0.05 e or more.", "A Bader charge is not an oxidation state: in a salt it's usually smaller, and in an alloy it also counts how the atoms share the space.", "Our own script averages the atoms' charges, and gives any maximum of the density on a bond between two like atoms of a non-metal or metalloid to those atoms.", "The values leave out spin–orbit coupling.", "The remaining notes are on the crystal's structure and ground state.", "r²SCAN+rVV10 can choose the wrong magnetic order, or give one to a crystal that really has none."], "caution": "The crystal's structure or ground state is in some doubt; see the notes after the results.", "values": {"mean_charges_e": {"Nb": 1.28, "I": -0.45, "Cl": -0.66}, "charges_of_unlike_sites_e": {"I1": -0.49, "I2": -0.4, "I3": -0.5}, "mean_basin_volumes_Å3": {"Nb": 15.5, "I": 38.7, "Cl": 24.3}}, "structure": {"cell": {"a": 7.554, "c": 6.912}, "sites": [["Nb", "3d", 0.2043, 0.7957, 0], ["I", "1a", 0, 0, 0.2087], ["I", "3d", 0.5002, 0.4998, 0.2762], ["I", "3d", 0.8306, 0.1694, 0.7719], ["Cl", "1b", "1/3", "2/3", 0.7419]], "relaxed_in": "r²SCAN+rVV10", "starting_structure": "a calculated one from the Alexandria database"}, "ground_state": {"method": "r²SCAN+rVV10", "program": "our DFT code", "energy_above_hull_meV_per_atom": 21, "magnetic_order": "antiferromagnetic"}, "notes_on_the_results": {"notes": ["The remaining notes are on the crystal's structure and ground state.", "In r²SCAN+rVV10, a gap as narrow as this crystal's is often half the real one, or less."]}, "run_times": {"this_property": ["Our DFT code, r²SCAN+rVV10 single point with Bader charges (22 atoms, 75 k-points, spin-polarised): 1.9 min on 16 vCPUs (Intel Xeon)."]}}